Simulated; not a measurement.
{"formula": "LiZnNbO4", "space_group": "P4_322", "property": "orbital make-up of the electronic states", "method": {"name": "r²SCAN, with Löwdin's projections of the states", "program": "our DFT code", "known_error": "In our tests on 61 crystals, our DFT code and VASP agreed within 0.05 eV on a centre and 1 point on a share nine times in ten, but another choice of orbitals often changes a share by 10 to 60% of itself, and typically moves a centre by 0.1 eV, or by 0.3 for an early metal's d and 0.7 for a metal's p."}, "notes": ["Our DFT code projects the states on free atoms' orbitals, made orthogonal by Löwdin's method, and our own script averages over energy, so counts and shares are approximate.", "A shell's centre is the mean energy of the middle 80% of its filled states, over all its element's atoms, and its marks are the means around their 10% and 90% points. Its count includes its share of the bonds, so a formally empty shell has one too.", "What a shell has below the lowest energy that is counted, as in the 2s bands of N, O and F, is left out, so its count can be short.", "In our tests against measurement (in arXiv:1505.05245 and arXiv:2007.11150), r²SCAN put the d states of Zn and Cd 1.6 to 3.2 eV too high.", "Energies are from the valence-band top, and states are counted down to −12 eV, or −17 for Zn 3d. A shell may have gaps between its marks, so its centre is a mean and needn't be a level. Weight in a distant band can pull a mark far out, and the centre too.", "The shares of the highest filled and the lowest empty state are means over any states that are degenerate with them. Those within 0.3 eV can differ, since a flatter band nearby can outweigh that state.", "The rest of the states lies in shells that aren't named, such as most elements' outer s, or in no orbital, as between the atoms. Most metals' empty p shells aren't projected on, so their neighbours' counts and shares take in part of that weight.", "The remaining notes are on the crystal's structure and ground state.", "In a wide-gap oxide of Ti, V, Nb, Ta, Mo or W, the gap in r²SCAN is typically 0 to 15% below the measured edge of absorption, by our tests."], "values": {"filled_shells": {"Zn 3d": {"electrons_per_atom": 9.9, "centre_eV": -4.07, "lower_mark_eV": -5.0, "upper_mark_eV": -1.7}, "Nb 4d": {"electrons_per_atom": 2.5, "centre_eV": -3.5, "lower_mark_eV": -5.2, "upper_mark_eV": -1.6}, "O 2p": {"electrons_per_atom": 5.0, "centre_eV": -2.19, "lower_mark_eV": -4.8, "upper_mark_eV": -0.5}}, "shares_within_0.3_eV_of_the_valence_band_top_percent": {"O 2p": 89, "Zn 3d": 8, "Nb 4d": 1, "the rest": 2}, "shares_within_0.3_eV_of_the_conduction_band_bottom_percent": {"Nb 4d": 58, "O 2p": 14, "the rest": 28}, "shares_of_the_highest_filled_state_percent": {"O 2p": 88, "Zn 3d": 10, "the rest": 2}, "shares_of_the_lowest_empty_state_percent": {"Nb 4d": 55, "O 2p": 11, "the rest": 34}}, "structure": {"cell": {"a": 6.075, "c": 8.356}, "sites": [["Li", "4a", 0, 0.2153, 0], ["Zn", "4c", 0.2589, 0.2589, 0.625], ["Nb", "4b", 0.5, 0.2128, 0], ["O", "8d", 0.0163, 0.2631, 0.2529], ["O", "8d", 0.2657, 0.4816, 0.0159]], "relaxed_in": "r²SCAN", "starting_structure": "a measured one from the Crystallography Open Database"}, "ground_state": {"method": "r²SCAN", "program": "our DFT code", "energy_above_hull_meV_per_atom": 0, "magnetic_order": "none"}, "run_times": {"this_property": ["Our DFT code, r²SCAN single point with density of states (28 atoms, 48 k-points, 567-point k-mesh for the density of states): 46 s on 16 vCPUs (AMD EPYC)."]}}